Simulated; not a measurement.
{"formula": "MgZnS2", "space_group": "I-42d", "property": "electronic permittivity and Born charges", "method": {"name": "HSE06 perturbation theory, with the ions held, on the structure from r²SCAN", "program": "dft", "known_error": "In our tests of HSE06 on 19 crystals without moments, the electronic permittivity was typically 2% from the measured one, and at worst 35% too low."}, "notes": ["The indices and the reflectance, at normal incidence, hold well below the gap and above the vibrations, and the polarisability is by Clausius and Mossotti's relation. A single permittivity is a mean over directions, and the single index and the reflectance follow from the mean electronic permittivity. The principal indices are listed lowest first, and the birefringence is their spread.", "Tensors have x along a and y in the plane of a and b, and a Born tensor is that of the atom at its site's listed position, with a row for each direction of the field.", "The structure's stability wasn't tested in HSE06.", "The remaining notes are on the crystal's structure and ground state.", "The gap in r²SCAN is typically 20 to 30% too narrow, by our tests."], "caution": "Some of these results are doubtful; see the notes after them.", "structure": {"cell": {"a": 5.538, "c": 11.008}, "sites": [["Mg", "4a", 0, 0, 0], ["Zn", "4b", 0, 0, 0.5], ["S", "8d", 0.2652, 0.25, 0.125]], "relaxed_in": "r²SCAN", "starting_structure": "a calculated one from the Alexandria database"}, "values": {"electronic_permittivity": 4.35, "refractive_index": 2.09, "principal_refractive_indices": [2.083, 2.083, 2.095], "birefringence": 0.013, "reflectance_below_the_gap": 0.124, "electronic_polarisability_Å3_per_formula_unit": 10.6, "electronic_permittivity_tensor": [[4.34, 0, 0], [0, 4.34, 0], [0, 0, 4.39]], "born_charges_e": [{"site": "Mg", "mean": 1.94, "tensor": [[1.99, 0.11, 0], [-0.11, 1.99, 0], [0, 0, 1.83]]}, {"site": "Zn", "mean": 1.98, "tensor": [[1.92, -0.12, 0], [0.12, 1.92, 0], [0, 0, 2.09]]}, {"site": "S", "mean": -1.96, "tensor": [[-1.95, 0, 0], [0, -1.96, 0.17], [0, 0.14, -1.96]]}]}, "ground_state": {"method": "r²SCAN", "program": "dft", "energy_above_hull_meV_per_atom": 27, "magnetic_order": "none"}, "notes_on_the_results": {"notes": ["Those differ slightly, which adds to the error of any difference between the runs, and can by itself fail a check.", "The field's k-mesh was a little too coarse. So HSE06's response is corrected by two thirds of the change that r²SCAN shows from that mesh to a converged one, since HSE06's electronic permittivity changed by about that share in our tests. Uncorrected, the mean electronic permittivity is 4.23."]}, "run_times": {"this_property": ["HSE06 single point (8 atoms, 16 k-points): 7 s on 16 vCPUs (AMD EPYC).", "HSE06 DFPT permittivity and Born charges with their ground state (8 atoms, 16 k-points): 2.6 min on 16 vCPUs (AMD EPYC).", "r²SCAN DFPT permittivity and Born charges with their ground state (8 atoms, 16 k-points): 53 s on 4 vCPUs (Intel Xeon).", "r²SCAN DFPT permittivity and Born charges with their ground state (8 atoms, 75 k-points, further k-points of its own for the field's response): 20 s on 4 vCPUs (AMD EPYC).", "Together these used 49 vCPU-minutes."]}}